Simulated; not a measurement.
{"formula": "NiCrN2", "space_group": "I-42d", "property": "relaxed structure and formation energy", "method": {"name": "r²SCAN", "program": "dft", "known_error": "On magnetic metals in our tests, it missed measured formation enthalpies by 0.08 eV per atom and volumes by 2% on average. Its competing phases and elements may have used any of our builds. Put on one zero, their energies agreed within 0.13 meV per atom in nine of ten, but about one magnetic run in fifty ended in another state."}, "notes": ["A learned potential took the relaxation's first steps, and DFT finished it. No distortion of lower symmetry was looked for, except any that an order of spins or orbitals brings, so the crystal may be unstable against one.", "The hull is built from a list of measured and predicted phases of these elements, in the same method. Most of those were relaxed by a learned potential and then loosely by DFT, which in a few left the potential's cell as it was.", "In our tests the cohesive energies of 22 transition metals missed by 0.4 eV per atom on average, and a compound carries its elements' errors in proportion.", "The states at the Fermi level are averaged over about 0.1 eV.", "r²SCAN can give a metal moments that are too large, or that the real one lacks, and can choose the wrong order."], "structure": {"cell": {"a": 4.354, "c": 8.671}, "sites": [["Ni", "4a", 0, 0, 0], ["Cr", "4b", 0, 0, 0.5], ["N", "8d", 0.2715, 0.25, 0.125]], "relaxed_in": "r²SCAN", "before_relaxation": {"source": "a calculated one from the Alexandria database", "space_group": "I-42d", "cell": {"a": 4.326, "c": 8.673}, "sites": [["Ni", "4a", 0, 0, 0], ["Cr", "4b", 0, 0, 0.5], ["N", "8d", 0.2736, 0.25, 0.125]]}}, "values": {"formation_energy_eV_per_atom": -0.33, "energy_above_hull_meV_per_atom": 106, "cohesive_energy_eV_per_atom": 4.76, "band_gap_eV": 0.0, "states_at_fermi_level_per_eV_per_atom": 0.28, "unenhanced_sommerfeld_coefficient_mJ_per_K2_per_mol_of_atoms": 0.66, "density_g_per_cm3": 5.6, "volume_Å3_per_atom": 10.28, "magnetic_order": "ferrimagnetic", "kind_of_order_is_decided_in_this_method": true, "net_moment_μB_per_formula_unit": 0.0, "dimensions_of_bonding": 3, "is_polar": false, "nearest_neighbours_Å": {"Cr–N": 1.83, "Ni–N": 1.94}, "neighbours": {"Ni": "4 N at 1.94 Å [NiN₄ tetrahedron]", "Cr": "4 N at 1.83 Å, 8 Ni (4 at 3.07 and 4 at 3.08 Å) and 4 Cr at 3.07 Å [CrN₄ tetrahedron]", "N": "2 Cr at 1.83 Å and 2 Ni at 1.94 Å"}, "shortest_distances_of_other_pairs_Å": {"Ni–Ni": 3.07}, "lowest_mixture_of_other_formulas": [{"formula": "CrN", "space_group": "Fm-3m", "share_of_atoms": 0.5, "formation_energy_eV_per_atom": -0.862, "structure_is_from": "the Materials Project"}, {"formula": "N2", "space_group": "Pa-3", "share_of_atoms": 0.25, "formation_energy_eV_per_atom": -0.016, "structure_is_from": "the Materials Project"}, {"formula": "Ni", "share_of_atoms": 0.25}], "energy_above_that_mixture_meV_per_atom": 106}, "notes_on_the_results": {"notes": ["Through its 4 N, Ni shares corners with 4 Ni (Ni–N–Ni 105°) and 8 Cr. Through its 4 N, Cr shares corners with 8 Ni and 4 Cr (Cr–N–Cr 114°).", "The formation energy is relative to ferromagnetic fcc Ni, antiferromagnetic bcc Cr and N₂ molecules.", "Another structure of this formula, one from the Materials Project in space group R-3m, lies 175 meV per atom above the crystal.", "It has no gap, as the valence and conduction bands overlap, by at least 0.69 eV."]}, "run_times": {"relaxation_and_ground_state": ["The learned potential PET-OMat, first guess at the structure, which DFT may not use (8 atoms): 10 s on 4 vCPUs (AMD EPYC).", "r²SCAN single point, 2 runs (8 atoms, spin-polarised): 67 s (600 k-points, light settings) and 73 s (128 k-points) on 4 vCPUs (AMD EPYC).", "r²SCAN relaxation, 2 runs (spin-polarised): 9 s (8 atoms, 432 k-points, 6 steps) and 39 s (16 atoms, 216 k-points, 7 steps) on 16 vCPUs (AMD EPYC).", "r²SCAN single point, 12 runs (8 atoms): from 10 s (600 k-points, light settings) to 28 s (600 k-points, spin-polarised, light settings) on 4 vCPUs (AMD EPYC), summing to 3.7 min.", "r²SCAN single point, 9 runs (16 atoms, spin-polarised): from 12 s (300 k-points, light settings) to 31 s (512 k-points) on 16 vCPUs (AMD EPYC), summing to 2.6 min.", "r²SCAN single point with band energies, 2 runs (8 atoms, 1,024 k-points, spin-polarised): 18 s (bands at 307 k-points) and 32 s (bands at 728 k-points) on 16 vCPUs (AMD EPYC).", "r²SCAN single point with band energies, 3 runs (8 atoms, 1,024 k-points, spin-polarised): from 24 s (bands at 15 k-points) to 28 s (bands at 35 k-points) on 4 vCPUs (AMD EPYC), summing to 79 s.", "Together these used 98 vCPU-minutes."]}}